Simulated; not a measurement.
{"formula": "Sr3CaRe2N6", "space_group": "P-3m1", "property": "refractive index and optical absorption", "method": {"name": "r²SCAN by independent particles, moved to HSE06's gap, without excitons, local fields, phonons or spin–orbit coupling", "program": "dft", "known_error": "In our tests on 54 crystals with direct gaps over 1.2 eV, it missed the refractive index measured below the gap by 3% on average, while Abbe numbers were about a quarter too high, and absorption near the edge was often only half the measured."}, "notes": ["If p, d or f levels of Re form a band edge, spin–orbit coupling mixes them, which can brighten a weak or forbidden transition, though not one that parity forbids, and can shrink the spread between polarisations.", "The onsets share the error of HSE06's gap. In our tests on 150 semiconductors to which it gave 1 to 4 eV, HSE06 missed the measured gap by 0.3 eV on average, and was up to about 1 eV too narrow in ionic ones.", "The remaining notes are on the crystal's structure and ground state.", "The gap in r²SCAN is typically 20 to 30% too narrow, by our tests."], "caution": "Some of these results are doubtful; see the notes after them.", "structure": {"cell": {"a": 6.176, "c": 6.874}, "sites": [["Sr", "1a", 0, 0, 0], ["Sr", "2d", "1/3", "2/3", 0.2826], ["Ca", "1b", 0, 0, 0.5], ["Re", "2d", "1/3", "2/3", 0.7695], ["N", "6i", 0.1693, 0.8307, 0.7287]], "relaxed_in": "r²SCAN", "starting_structure": "a calculated one from the Alexandria database"}, "values": {"refractive_index_at_long_wavelengths": 2.26, "electronic_permittivity": 5.11, "refractive_index_at_589_nm": 2.37, "refractive_index_at_589_nm_by_polarisation": {"across c": 2.41, "along c": 2.29}, "birefringence_at_long_wavelengths": 0.125, "birefringence_at_589_nm": 0.112, "abbe_number": 15, "onset_of_direct_absorption_at_1_per_μm_eV": 3.2, "onset_above_band_gap_eV": 0.38, "onset_of_direct_absorption_at_10_per_μm_eV": 3.94, "direct_absorption_at_589_nm_per_μm": 0, "efficiency_of_an_ideal_solar_cell_0.5_μm_thick_by_direct_absorption_percent": 3.9}, "ground_state": {"method": "r²SCAN", "program": "dft", "energy_above_hull_meV_per_atom": 0, "magnetic_order": "none"}, "notes_on_the_results": {"notes": ["Every transition is moved up by 0.70 eV, which makes the least direct gap 2.82 eV, as in HSE06. That is also its band gap.", "The transition across r²SCAN's least direct gap, at A, is weak: its Kane energy 2|p|²/m is 0.15 eV, as a mean over polarisations (0.23 across c and 0.00 along c). That is summed over the 2 transitions within about 0.03 eV of the lowest. The first transition at that point whose mean Kane energy is 1 eV or more lies 1.41 eV higher.", "Direct absorption that is under 1 per μm, but can still matter in a thick piece, begins at the least direct gap of 2.82 eV.", "Some polarisation reaches 1 per μm at 3.13 eV, and at 3.39 eV all of them do, a spread of 0.26 eV. By axis, it is first reached at 3.39 eV across c and 3.13 eV along c.", "Up to 10 eV, the mean ε₂, smoothed by 0.1 eV, has peaks of 9.4 at 6.0 eV, 6.7 at 7.1 eV and 4.7 at 8.4 eV.", "Sunlight (AM1.5G) offers 3.0 mA/cm² above the band gap of 2.82 eV, of which a film 500 nm thick on a mirror, with no reflection at its front, absorbs 1.7. With only the radiative loss of a perfect absorber with that gap, a film's efficiency would be 3.9%.", "Spin–orbit coupling, which is left out, narrows the least direct gap by 0.07 eV, and may move the onsets by as much."]}, "run_times": {"this_property": ["HSE06 single point with band energies (12 atoms, 4×4×4 k-mesh, bands at 2 k-points): 37 s on 16 vCPUs (Intel Xeon).", "r²SCAN single point with independent-particle optics (12 atoms, 100 k-points, 125 bands, k·p interpolation between the k-points): 23 s on 4 vCPUs (AMD EPYC).", "r²SCAN single point with independent-particle optics (12 atoms, 100 k-points, 1 k-point for the optics, 50 empty bands): 8 s on 4 vCPUs (AMD EPYC).", "Together these used 12 vCPU-minutes."]}}